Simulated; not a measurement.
{"formula": "LiIn2VCl5", "space_group": "Cmc2_1", "property": "a calculation that gave no result", "of": {"calculation": "magnetocrystalline anisotropy", "settings": {"functional": "r2SCAN", "self-consistent": false}}, "method": {"name": "magnetocrystalline anisotropy, for the crystal as relaxed in r²SCAN+U+rVV10 (U = 1 eV on V)", "program": "dft"}, "notes": ["The remaining notes are on the crystal's structure and ground state.", "In our tests on five chlorides and bromides, the gap in r²SCAN with a U was up to 1.5 eV too narrow.", "r²SCAN+U+rVV10 can choose the wrong magnetic order, or give one to a crystal that really has none."], "caution": "The crystal's structure or ground state is in some doubt; see the notes after the results.", "structure": {"cell": {"a": 3.781, "b": 17.667, "c": 13.37}, "sites": [["Li", "4a", 0, 0.0593, 0], ["In", "4a", 0, 0.3684, 0.1398], ["In", "4a", 0, 0.3968, 0.7776], ["V", "4a", 0, 0.2915, 0.4277], ["Cl", "4a", 0, -0.0026, 0.1505], ["Cl", "4a", 0, 0.1507, 0.4508], ["Cl", "4a", 0, 0.1903, 0.0523], ["Cl", "4a", 0, 0.2222, 0.8057], ["Cl", "4a", 0, 0.4344, 0.3986]], "relaxed_in": "r²SCAN+U+rVV10 (U = 1 eV on V)", "starting_structure": "a calculated one from the Alexandria database"}, "ground_state": {"method": "r²SCAN+U+rVV10", "program": "dft", "energy_above_hull_meV_per_atom": 41, "magnetic_order": "ferromagnetic", "kind_of_order_is_decided_in_this_method": false}, "notes_on_the_results": {"notes": ["The anisotropy is not settled, since the spins' response to spin–orbit coupling comes out unstable in second variation. Self-consistent runs, which don't need that response, weren't made. An unstable response may be the method's fault, or the calculated collinear order may be no minimum.", "The remaining notes are on the crystal's structure and ground state.", "The magnetic order is undecided, since the lowest states are too close to rank with confidence.", "The gap depends on the order: in r²SCAN+U+rVV10 and on the same k-points, another state, with opposed spins and no net moment, has a gap that is 0.11 eV wider."]}, "run_times": {"this_calculation": ["r²SCAN single point with force-theorem magnetic anisotropy, stopped by an error, 3 runs (18 atoms, 20 k-points, spin-polarised): 77 to 95 s each on 16 vCPUs (Intel Xeon), summing to 4.4 min.", "r²SCAN single point (18 atoms, 20 k-points, spin-polarised): 85 s on 4 vCPUs (Intel Xeon).", "pymatgen, Ewald sums of magnetic dipoles: 1 s on 4 vCPUs (Intel Xeon).", "Together these used 76 vCPU-minutes."]}}